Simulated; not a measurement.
{"formula": "Ti3In2Ga", "space_group": "Cmmm", "property": "electric field gradients and quadrupole couplings", "method": {"name": "r²SCAN", "program": "dft", "known_error": "In our tests on 74 crystals, none a known magnet or with a U, 83 quadrupole couplings lay typically 10% from the measured ones, but small ones can be far off, and in four salts with nearly degenerate d orbitals Fe's Mössbauer splittings were mostly 1.6 to 3 times too large."}, "notes": ["The gradients are for atoms at rest. Vzz is the tensor's principal value of largest size. A coupling is the size of eQVzz/h, for the isotope's tabulated quadrupole moment Q (Stone, IAEA, INDC(NDS)-0833, 2021). A site's number counts its element's sites in the structure's order.", "Spin–orbit coupling is left out, which can move the gradients at and beside In. In our tests it moved some heavy elements' by next to nothing, and Bi's in Bi₂Se₃ by over half.", "The gradients are those of the magnetic state, whose order, uneven filling of the orbitals or slight distortion can give a site a gradient or an asymmetry that the structure's symmetry forbids. Where it makes a site's atoms differ, the largest is given. An NQR line leaves out the hyperfine field of that order, which would split it.", "The remaining notes are on the crystal's structure and ground state.", "r²SCAN can give a metal moments that are too large, or that the real one lacks, and can choose the wrong order."], "caution": "Some of these results are doubtful; see the notes after them.", "values": {"sites": {"Ti1": {"Vzz_1e21_V_per_m2": 2.16, "asymmetry": 0.52, "isotope": "49Ti", "quadrupole_coupling_size_MHz": 12.9, "highest_NQR_line_MHz": 2.69}, "Ti2": {"Vzz_1e21_V_per_m2": 2.81, "asymmetry": 0.27, "isotope": "49Ti", "quadrupole_coupling_size_MHz": 16.8, "highest_NQR_line_MHz": 3.57}, "In": {"Vzz_1e21_V_per_m2": -14.0, "asymmetry": 0.09, "isotope": "115In", "quadrupole_coupling_size_MHz": 262, "highest_NQR_line_MHz": 43.7}, "Ga": {"Vzz_1e21_V_per_m2": -7.73, "asymmetry": 0.09, "Vzz_axis": "along c", "isotope": "69Ga", "quadrupole_coupling_size_MHz": 32.0, "highest_NQR_line_MHz": 16.0}}}, "structure": {"cell": {"a": 4.127, "b": 12.311, "c": 4.23}, "sites": [["Ti", "2a", 0, 0, 0], ["Ti", "4i", 0, 0.337, 0], ["In", "4j", 0, 0.1633, 0.5], ["Ga", "2c", 0.5, 0, 0.5]], "relaxed_in": "r²SCAN", "starting_structure": "a calculated one from the Alexandria database"}, "ground_state": {"method": "r²SCAN", "program": "dft", "energy_above_hull_meV_per_atom": 47, "magnetic_order": "antiferromagnetic"}, "notes_on_the_results": {"notes": ["By Löwdin's projections, Ga's p orbital along the axis of Vzz holds 1.04 electrons, and the two across it 0.77 each on average. These counts move charge from anions to cations, so they compare only between sites with like neighbours, and to about 0.03 electron. In our tests such counts followed large changes of a gradient, but not always those of about 10%.", "At Ti1, Ti2 and In, a coarser mesh of k-points may change the gradient by up to a quarter, or by 0.04 × 10²¹ V/m² where it is small."]}, "run_times": {"this_property": ["r²SCAN single point with electric field gradients, 2 runs (12 atoms, spin-polarised): 35 s (400 k-points) and 63 s (864 k-points) on 16 vCPUs (AMD EPYC).", "r²SCAN single point (12 atoms, 384 k-points, spin-polarised): 42 s on 16 vCPUs (AMD EPYC).", "Together these used 37 vCPU-minutes."]}}